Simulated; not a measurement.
{"formula": "Y3Fe5O12", "space_group": "Ia-3d", "property": "relaxed structure and ground state", "method": {"name": "rVV10", "program": "VASP 6.6.1", "in_general": "The crystal is relaxed with density functional theory in VASP, a plane-wave PAW code, using rVV10, a nonlocal van der Waals functional, with spin. DFT starts from a learned potential's guess (PET-MAD or PET-OMat) where that lies near the starting structure, and from the starting structure too where the guess goes far. A few collinear magnetic orders are tried wherever a moment survives, and the relaxation keeps the starting symmetry unless such an order lowers it. All this is at 0 K, for perfectly ordered crystals, without zero-point energy, spin–orbit coupling or a Hubbard U. VASP gives the energies, forces and stresses, and our own optimiser moves the atoms and the cell, with the stress corrected for the finite cutoff.", "caveats": ["This functional's exchange is a GGA's, which makes a magnetic insulator's gap far too narrow, or closes it. In our test rev-vdW-DF2 gave NiCl₂ 1.0 eV, where HSE06 gave 4.2."]}, "notes": ["This functional's exchange is a GGA's, which makes a magnetic insulator's gap far too narrow, or closes it. In our test rev-vdW-DF2 gave NiCl₂ 1.0 eV, where HSE06 gave 4.2."], "caution": "Some of these results are doubtful; see the notes after them.", "values": {"volume_Å3_per_atom": 12.03, "density_g_per_cm3": 5.1, "formation_energy_eV_per_atom": -2.362, "band_gap_eV": 0.55, "least_direct_gap_eV": 0.65, "magnetic_order": "ferrimagnetic", "net_spin_moment_μB_per_formula_unit": 5.0, "largest_atomic_spin_moment_μB": 3.49}, "structure": {"cell": {"a": 12.438}, "sites": [["Y", "24c", 0.125, 0, 0.25], ["Fe", "16a", 0, 0, 0], ["Fe", "24d", 0.375, 0, 0.25], ["O", "96h", 0.0274, 0.0572, 0.6503]], "relaxed_in": "rVV10", "starting_structure": "a measured one from the Crystallography Open Database", "before_relaxation": {"space_group": "Ia-3d", "cell": {"a": 12.375}, "sites": [["Y", "24c", 0.125, 0, 0.25], ["Fe", "16a", 0, 0, 0], ["Fe", "24d", 0.375, 0, 0.25], ["O", "96h", 0.0269, 0.057, 0.6501]]}}, "measured": ["Measured at an unlisted temperature: a = 12.375 Å (Nakatsuka et al., Acta Crystallographica B, 1995; COD 2101364). The relaxed volume is 1.5% larger. In the measured cell, the relaxed fractional coordinates put every atom within 0.01 Å of its measured place."], "notes_on_the_results": {"notes": ["Relaxed Y₃Fe₅O₁₂: space group Ia-3d, 80 atoms in the primitive cell, 12.03 Å³ per atom, 5.10 g/cm³", "Neighbours: Y has 8 O (4 at 2.37 and 4 at 2.44 Å). Fe1 has 6 O at 2.03 Å [FeO₆ octahedron, angles 84 to 96°]. Fe2 has 4 O at 1.88 Å [FeO₄ tetrahedron, angles 99 to 115°]. O has 2 Fe at 1.88 and 2.03 Å (126° apart) and 2 Y at 2.37 and 2.44 Å. The shortest Y–Fe distance is 3.11 Å, Fe–Fe 3.48 Å and Y–Y 3.81 Å.", "Formation energy: −2.362 eV per atom, from hcp Y (space group P6_3/mmc), ferromagnetic bcc Fe (space group Im-3m) and O₂ molecules.", "Magnetism: undecided, since a doubled cell would be over our limit of 80 atoms, and so no order that alternates from cell to cell was tried. The results here are for the lowest order that was found without doubling the cell, which is ferrimagnetic, with a net moment of 5.00 μB per formula unit (μ₀M = 0.242 T). Spins are opposed in all of the Fe1–Fe2 pairs at 3.48 Å and in none of the Fe2–Fe2 pairs at 3.81 Å. The moments within atomic spheres, whose radii are about 0.4 of each atom's shortest bond and so grow with it, are Fe1 −3.49, Fe2 3.28, O 0.09 μB.", "This is the lowest state found from eight collinear starts. On the structure relaxed from parallel spins, rougher runs with fewer k-points give the states these energies in meV per Fe, by the share of Fe1–Fe2 pairs that are opposed: this order (all at 3.45 Å), −166; parallel (1.4 to 3.3 μB on Fe), 0; half at 3.45 Å, +31; no moments, +715. With each relaxed and with the full k-points, this state lies 226 meV per Fe below parallel spins. In the list, the states at 0 and +715 are metals.", "Parallel spins stay a metal, where this order has a gap. They may have missed a filling of the orbitals that would give them one too, so the difference between the two may not be a coupling of the spins, and isn't counted as one.", "Band gap (rVV10): 0.55 eV, from the top of the valence bands at Γ in the majority spin to the bottom of the conduction bands at Γ in the other. The least direct gap within one spin is 0.65 eV, at Γ."], "on_the_method": {"caveats": ["Parallel spins stay a metal, where this order has a gap. They may have missed a filling of the orbitals that would give them one too, so the difference between the two may not be a coupling of the spins, and isn't counted as one."]}}, "run_times": {"this_calculation": ["The learned potential PET-OMat, first guess at the structure, which DFT may not use (80 atoms): 10 s on 4 vCPUs (Intel Xeon).", "VASP, rVV10 single point, 13 runs (80 atoms): from 9.1 min (3×3×3 k-mesh, light settings) to 6.2 h (4×4×4 k-mesh, spin-polarised) on 32 vCPUs, summing to 20 h.", "The learned potential PET-OMat, finite-difference Hessian to precondition DFT's relaxation, 6 runs (80 atoms): 13 to 21 s each on 4 vCPUs, summing to 1.8 min.", "VASP, rVV10 relaxation, 6 runs (80 atoms, spin-polarised): from 2.4 h (3×3×3 k-mesh, 4 steps) to 8.7 h (3×3×3 k-mesh, 9 steps) on 32 vCPUs, summing to 34 h.", "VASP, rVV10 single point with band energies (80 atoms, 3×3×3 k-mesh, bands at 24 k-points, spin-polarised): 6.1 h on 32 vCPUs (AMD EPYC).", "Together these used 1927 vCPU-hours."]}}